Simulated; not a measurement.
{"formula": "Nb11Ru", "space_group": "Immm", "property": "optical response and colour of a metal", "method": {"name": "r²SCAN", "program": "dft", "known_error": "In our tests on 21 metals, its reflectance near 633 nm missed the measured one by 4 percentage points in the median, but by 19 to 28 in copper, TiN and AuAl₂, and in an earlier test by 38 in VN."}, "notes": ["The spectrum is that of independent particles, without local fields or spin–orbit coupling. The free electrons' damping isn't calculated, but taken as 0.1 eV. The transitions between bands are smeared by 0.1 eV, and their lifetimes, which would smooth peaks and dips, are left out.", "A reflectance is a flat surface's at normal incidence, and the colour is that of its mirror reflection in daylight. They and ε are means over polarisations. The film is free-standing and has that mean ε, and the sunlight is AM1.5G. The sphere is far smaller than the wavelength, and a value for a range is a mean over photon energy.", "The lowest plasmon is taken as the first energy at which ε₁ rises through zero with an ε₂ under 2, or under 5 if that zero is sharp. The strongest peak of energy loss can lie far higher. Over 8 eV ε₁ often grazes zero, so the plasmon can be many eV wide, and another zero could have counted. Its energy hasn't been tested against measurement."], "values": {"unscreened_plasma_energy_of_free_electrons_eV": 6.44, "least_unscreened_plasma_energy_over_polarisations_eV": 5.84, "polarisation_of_plasmon_and_onset": "along b", "lowest_plasmon_eV": 10.76, "interband_onset_eV": null, "reflectance_percent": {"450 nm": 58, "550 nm": 61, "633 nm": 62, "650 nm": 62}, "permittivity_at_633_nm": {"ε1": -5.1, "ε2": 26}, "interband_ε2": {"0.5 eV": 100, "0.75 eV": 43, "1 eV": 29, "1.25 eV": 26, "1.5 eV": 27, "2 eV": 26, "3 eV": 19, "5 eV": 19}, "plasmonic_quality_−ε1/ε2_at_633_nm": 0.2, "colour_CIELAB": {"L*": 83, "a*": -1, "b*": 3, "C*": 3}, "sunlight_absorbed_by_an_opaque_piece_percent": 31, "daylight_through_a_10_nm_film_percent": 17, "width_of_hyperbolic_range_eV": 0.0, "absorption_of_a_small_sphere_in_water_um2_per_um3": {"400 to 700 nm": 12, "700 to 1350 nm": 3.8}, "mean_interband_ε2_from_800_to_2500_nm": 38}, "structure": {"cell": {"a": 4.67, "b": 6.567, "c": 13.733}, "sites": [["Nb", "2a", 0, 0, 0], ["Nb", "4h", 0, 0.2441, 0.5], ["Nb", "4i", 0, 0, 0.3333], ["Nb", "4j", 0.5, 0, 0.165], ["Nb", "8l", 0, 0.2535, 0.1636], ["Ru", "2d", 0.5, 0, 0.5]], "relaxed_in": "r²SCAN", "starting_structure": "a guess, made by putting other elements into another crystal's structure, and relaxing or resizing it with learned potentials"}, "ground_state": {"method": "r²SCAN", "program": "dft", "energy_above_hull_meV_per_atom": 6, "magnetic_order": "none"}, "notes_on_the_results": {"notes": ["The free electrons' plasma energy is 6.44 eV (5.8 along a, 7.3 along b and 6.1 along c). The plasmon is given for light polarised along b, where the crystal conducts best. With the transitions between bands, the lowest plasmon lies at 10.76 eV, where that polarisation's ε₁ rises through zero and ε₂, with the free electrons' part, is 0.87.", "Up to 8 eV, the mean ε₂ of the transitions between bands has a local peak of 20 at 4.8 eV. For light polarised along b, the ε₂ of the transitions between bands is already over 1 at 0.3 eV, the lowest energy that is looked at, so no onset is given. A clear window, in which it stays under 1 just above the plasmon, is looked for only where the plasmon lies under 5 eV.", "The absorption of a small sphere of it in water has no strong, clear peak between 0.5 and 5 eV, but rises to 26 μm² per μm³ by 5 eV. The sphere's plasmon needs ε₁ near −3.5 and a small ε₂.", "From 3.78 eV to 4.11 eV, ε₁ is negative for one polarisation and positive for another. But to count as hyperbolic it has to be larger in size than ε₂ in both, and no such range is 0.05 eV wide. Within that stretch it comes nearest at 3.88 eV, where ε is 0.61 + 16i along a, −0.74 + 16i along b and −0.52 + 16i along c."]}, "run_times": {"this_property": ["r²SCAN single point with independent-particle optics (12 atoms, 320 k-points, 160-point k-mesh for the optics, 207 bands, k·p interpolation between the k-points): 3.3 min on 4 vCPUs (AMD EPYC)."]}}